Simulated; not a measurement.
{"formula": "FeIr5", "space_group": "P-62m", "property": "plasma frequency and Fermi velocity", "method": {"name": "r²SCAN", "program": "The DFT code and BoltzTraP2 26.3.1", "known_error": "In our tests on 28 metals, its plasma frequencies missed the measured ones by 13% in the median and were mostly too high, most of all in the magnets Fe and FeSn, at 1.7 and 2.6 times the measured."}, "notes": ["BoltzTraP2 interpolated the bands from 640 irreducible k-points. The sums over the Fermi surface are at 300 K, without spin–orbit coupling. The plasma frequency is Drude's, unscreened. All electrons are taken to have one mean free path λ, which isn't calculated. Correlations that make electrons heavier are left out.", "These are the figures of the magnetic order that is given, and can change much with that order.", "The remaining notes are on the crystal's structure and ground state.", "r²SCAN puts the magnetic metals Cr, Fe and Co too low in energy beside many of their compounds, so one that has been made can seem unstable, most of all where that element is among its competing phases.", "r²SCAN can give a metal moments that are too large, or that the real one lacks, and can choose the wrong order."], "caution": "The crystal's structure or ground state is in some doubt; see the notes after the results.", "structure": {"cell": {"a": 4.71, "c": 4.357}, "sites": [["Fe", "1a", 0, 0, 0], ["Ir", "2c", "1/3", "2/3", 0], ["Ir", "3g", 0.3333, 0, 0.5]], "relaxed_in": "r²SCAN", "starting_structure": "a calculated one from the Alexandria database"}, "values": {"plasma_frequency_eV": 3.52, "rms_fermi_velocity_1e5_m_per_s": 2.41, "resistivity_times_mean_free_path_1e-16_ohm_m2": 10.9, "lowest_plasma_frequency_eV": 2.79, "highest_plasma_frequency_eV": 3.83, "resistivity_times_mean_free_path_along_best_axis_1e-16_ohm_m2": 9.77, "resistivity_times_mean_free_path_along_worst_axis_1e-16_ohm_m2": 14.2}, "ground_state": {"method": "r²SCAN", "program": "dft", "energy_above_hull_meV_per_atom": 69, "magnetic_order": "antiferromagnetic"}, "notes_on_the_results": {"notes": ["The plasma frequency is 3.83 eV in the ab plane and 2.79 along c, with a root mean square of 3.52. On their own k-mesh, these sums have 1.13 states per eV and atom at the Fermi level.", "The resistivity times λ is 9.77 × 10⁻¹⁶ Ω m² in the ab plane and 14.2 along c, with a harmonic mean of 10.9.", "The remaining notes are on the crystal's structure and ground state.", "Another structure of this formula, one from Alexandria in space group Cmmm, lies 47 meV per atom below the crystal."]}, "run_times": {"this_property": ["r²SCAN single point with band energies, 8 runs (12 atoms, 726 k-points, spin-polarised): from 20 s (bands at 56 k-points) to 66 s (bands at 320 k-points) on 16 vCPUs (AMD EPYC), summing to 6.0 min.", "BoltzTraP2, band interpolation and Boltzmann transport, 4 runs (12 atoms): from 6 s (20 bands, 56 irreducible k-points) to 11 s (22 bands, 640 irreducible k-points) on 4 vCPUs (Intel Xeon), summing to 32 s.", "Together these used 98 vCPU-minutes."]}}